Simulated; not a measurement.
{"fragment": "Al(N(CH3)2)2Cl", "formula": "AlC4H12N2Cl", "face": "Al₃Ti(110)", "about": "Part of a network of reactions for the thermal atomic layer deposition of Al3Ti on itself. The slab was cut from the crystal at rev-vdW-DF2's lattice (a = 3.833, c = 8.610 Å), and is 8.1 Å thick, with its lowest 57% of atoms held and Al outermost. In rev-vdW-DF2 it had the lowest surface energy of 23 endings of 9 low-index faces that aren't polar, each in its smallest cell, at chemical potentials midway between those of the film's equilibria with its two neighbouring solids. In rev-vdW-DF2's tests of this slab with Cl, CO and an adatom, a finer k-mesh than the energies' moved an energy of adsorption by up to 0.03 eV (1.9%), a wider cell (where the site was the same) by 0.007 eV (0.5%), and more held layers by 0.07 eV (4.5%), where the percentages are of those energies' mean size.", "method": "Plane-wave PAW DFT. rev-vdW-DF2 made the structures and vibrations, from starts that learned potentials proposed, and r²SCAN+rVV10, optB88-vdW and RPBE are single points on those structures. optB88-vdW is close kin to rev-vdW-DF2, so their agreement shows little, and RPBE has no dispersion, so it binds large fragments too weakly. A star marks what is adsorbed. Each fragment is alone in its cell on a clean face, where a film that grows is crowded and rough. Energies are electronic, with no zero-point energy unless they say so. The slab is Al66Ti18, with its lowest 48 atoms held, in a cell of 1.40 nm² by 25 Å, with a dipole correction. Its k-mesh is 2×2 shifted for structures and 3×3 shifted for energies, which are extrapolated from a Gaussian smearing of 0.2 eV. Each energy had a search for lower electronic states. rev-vdW-DF2's also tested for a magnet, and the other methods have spin only where it found one. Free molecules and solids were relaxed in rev-vdW-DF2 too, in cells and meshes of their own, and each method has one cutoff for them and the slab. Atoms count as bonded within 1.22 times the sum of their covalent radii plus 0.1 Å, and hollows of different stacking aren't told apart. Wavenumbers are with the slab held still, so by the reduced mass the stretch of a bond to one of its atoms is too low, by up to about half where that atom is much the lighter.", "search": "The learned potential PET-MAD relaxed 112 starts, which were made by docking it at random sites. It then tried 96 changes to the lowest. Another learned potential relaxed 144 more starts. DFT relaxed 3 of the proposed structures.", "known_errors": ["Against 9 binding energies of H, O and small molecules on Ru, Rh and Ir, derived from measurements, the mean absolute error was 0.33 eV (29% of the mean size) in rev-vdW-DF2, 0.49 (43%) in r²SCAN+rVV10, 0.33 (29%) in optB88-vdW and 0.29 (25%) in RPBE. In rev-vdW-DF2, all of them were too strong. RPBE's error is mostly that of NH₃ and two alkanes, which it binds too weakly or not at all. In rev-vdW-DF2, 7 differences between them of over 0.2 eV (0.61 on average) were 25% off, and 100% had the right sign. So rev-vdW-DF2 missed our pass mark (0.2 eV and 25%, with differences under 50% off and 85% right in sign). Trends between faces are barely tested. No measured case had a halogen, a precursor or a large ligand, or was on Mo or a compound.", "In all 26 whole reactions that were checked against tabulated enthalpies (of metal halides, carbonyls and RuO₄), all four methods put the way from the gaseous precursor to the film too far uphill, by a mean 1.6 to 1.9 eV a molecule (47% to 57% of the mean size). Their spread doesn't show this error, and how it's shared among the steps is unknown.", "A random 75 early fragments were searched again, about three times as hard and from another seed. In rev-vdW-DF2 that found a state over 0.1 eV lower (3% of a mean formation energy) in 6 of them, by at most 0.8 eV. The larger ones among them had had about 50 to 65 starts on PET-MAD, where later ones have 112."], "first_starts_that_became_something_else_on_PET-MAD": {"Al(N(CH3)2)2* + Cl*": 1}, "adsorption_energy_eV": {"reaction": "Al(N(CH3)2)2Cl(g) → Al(N(CH3)2)2Cl*", "rev-vdW-DF2": -2.83, "r²SCAN+rVV10": -3.0, "optB88-vdW": -2.85, "RPBE": -1.31, "range": "1.69 eV, 68% of their mean size (0.17 eV without RPBE)", "signs": "agree"}, "formation_energy_eV": {"reaction": "Al(solid) + 4 CH4(g) + 2 NH3(g) + HCl(g) → Al(N(CH3)2)2Cl* + 5.5 H2(g)", "rev-vdW-DF2": -0.65, "r²SCAN+rVV10": -0.36, "optB88-vdW": -0.98, "RPBE": 1.88, "range": "2.86 eV, 296% of their mean size (0.62 eV without RPBE)", "signs": "differ, but only by RPBE's"}, "desorption": {"about": "Whole, by detailed balance with an ideal gas, assuming that every collision sticks with no barrier, on 15 sites a nm². It may react sooner. The adsorbate's atoms vibrate harmonically on a rigid slab, with imaginary modes and those under 50 cm⁻¹ raised to that, which understates the entropy of what is loosely bound.", "°C": [200, 300, 400], "rev-vdW-DF2_zero_point_change_on_adsorbing_eV": 0.05, "free_energy_of_adsorption_at_10_Pa_eV": {"rev-vdW-DF2": [-1.24, -0.92, -0.61], "r²SCAN+rVV10": [-1.42, -1.1, -0.78], "optB88-vdW": [-1.26, -0.94, -0.63], "RPBE": [0.27, 0.59, 0.91]}, "log10_rate_constant_per_s": {"rev-vdW-DF2": [-9.4, -4.4, -0.8], "r²SCAN+rVV10": [-11.3, -5.9, -2.1], "optB88-vdW": [-9.6, -4.5, -1.0], "RPBE": [6.7, 9.0, 10.5], "range": [18.0, 14.9, 12.6], "range_without_RPBE": [1.9, 1.5, 1.3]}}, "in_rev-vdW-DF2": {"bonded": "Al to 4 Al and 1 Ti; N to 1 Al (×2)", "bonds_to_the_slab_Å": {"Al1–Al(s)": [2.83, 2.83, 3.13, 3.13], "Al1–Ti(s)": [2.85], "N6–Al(s)": [2.02], "N15–Al(s)": [2.02]}, "own_bonds_Å": {"Al1–N6": 2.02, "C2–N6": 1.48, "N6–C7": 1.48, "Al1–N15": 2.02, "C11–N15": 1.48, "N15–C16": 1.48, "Al1–Cl20": 2.2}, "bader_charge_e": -1.04, "bader_charges_e": {"Al1": 1.58, "C2": 0.29, "N6": -1.5, "C7": 0.3, "C11": 0.29, "N15": -1.5, "C16": 0.3, "Cl20": -0.83}, "work_function_eV": {"clean": 4.3, "with_it": 3.95}, "d_band_centre_of_the_bonded_atoms_when_clean_eV": 1.23, "largest_move_of_a_slab_atom_Å": 0.17, "wavenumbers_cm-1": "59 66 72 89 141 153 182 184 188 196 219 232 255 262 275 287 325 356 368 422 435 471 490 492 875 880 1013 1017 1071 1075 1082 1087 1134 1137 1194 1197 1379 1385 1405 1411 1411 1416 1425 1429 1435 1445 1457 1460 2895 2897 2897 2901 2946 2953 2959 2960 2977 2978 2998 3013", "poses_and_their_eV_above_it_on_the_structures_mesh": [["Al to 4 Al and 1 Ti; N to 1 Al (×2)", 0.0], ["Al to 3 Al and 1 Ti; N to 1 Al (×2); Cl to 1 Al", 0.21], ["Al to 2 Al and 1 Ti; N to 1 Al (×2)", 0.34]], "structure_Å": "Al1 0.00 0.00 1.58; C2 0.13 -2.67 2.82; H3 0.61 -3.66 2.80; H4 -0.04 -2.37 3.86; H5 -0.86 -2.76 2.33; N6 0.99 -1.68 2.11; C7 2.26 -1.62 2.86; H8 2.11 -1.22 3.88; H9 2.70 -2.63 2.94; H10 2.99 -0.98 2.33; C11 0.11 2.67 2.81; H12 -0.06 2.36 3.86; H13 -0.87 2.75 2.33; H14 0.59 3.67 2.80; N15 0.98 1.69 2.12; C16 2.25 1.63 2.87; H17 2.09 1.24 3.88; H18 2.99 1.00 2.35; H19 2.68 2.65 2.96; Cl20 -1.72 -0.01 2.95; Ti(s) -0.23 0.00 -1.26; Al(s) -1.60 -2.11 -0.09; Al(s) 1.18 2.15 0.17; Al(s) 1.18 -2.15 0.16; Al(s) -1.60 2.11 -0.09"}, "run_times": ["a search for a fragment's poses with the learned potential PET-MAD (104 atoms): 816 s on 16 vCPUs (AMD EPYC).", "relaxations with a learned potential, and not DFT (104 atoms): 15 s on one shared H100.", "rev-vdW-DF2 relaxation of a slab, 4 runs (84 to 104 atoms): 22 to 120 s each on 16 vCPUs (AMD EPYC, Intel Xeon).", "rev-vdW-DF2 single point on a slab, with a search for lower electronic states, 3 runs (84 to 104 atoms): 16 to 228 s each on 16 vCPUs (AMD EPYC).", "r²SCAN+rVV10 single point on a slab, with a search for lower electronic states, 2 runs (84 to 104 atoms): 87 to 394 s each on 16 vCPUs (AMD EPYC, Intel Xeon).", "optB88-vdW single point on a slab, with a search for lower electronic states, 2 runs (84 to 104 atoms): 23 to 49 s each on 16 vCPUs (AMD EPYC).", "RPBE single point on a slab, with a search for lower electronic states, 2 runs (84 to 104 atoms): 21 to 49 s each on 16 vCPUs (AMD EPYC).", "rev-vdW-DF2 force constants of an adsorbate by finite differences in the DFT code, 4 runs (104 atoms): 394 to 1,424 s each on 16 vCPUs (AMD EPYC, Intel Xeon)."]}